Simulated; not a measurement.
{"formula": "Cs6VAs4", "space_group": "P6_3mc", "property": "relaxed structure and formation energy", "method": {"name": "r²SCAN+rVV10", "program": "dft"}, "notes": ["A learned potential took the relaxation's first steps, and DFT finished it. No distortion of lower symmetry was looked for, except any that an order of spins or orbitals brings, so the crystal may be unstable against one.", "The hull is built from a list of measured and predicted phases of these elements, in the same method. Most of those were relaxed by a learned potential and then loosely by DFT, which in a few left the potential's cell as it was.", "In our tests the cohesive energies of 22 transition metals missed by 0.4 eV per atom on average, and a compound carries its elements' errors in proportion.", "The states at the Fermi level are averaged over about 0.1 eV.", "A label such as Cs1 counts that element's sites, in the structure's order.", "The formation energy is relative to bcc Cs, bcc V and grey As.", "Our list of phases has no other structure of this formula, so none was compared."], "caution": "Some of these results are doubtful; see the notes after them.", "structure": {"cell": {"a": 10.821, "c": 8.859}, "sites": [["Cs", "6c", 0.1437, 0.8563, 0], ["Cs", "6c", 0.4637, 0.5363, 0.3108], ["V", "2b", "1/3", "2/3", 0.71], ["As", "2b", "1/3", "2/3", 0.9749], ["As", "6c", 0.2132, 0.7868, 0.6254]], "relaxed_in": "r²SCAN+rVV10", "before_relaxation": {"source": "a guess, made by putting other elements into another crystal's structure, and relaxing or resizing it with learned potentials", "space_group": "P6_3mc", "cell": {"a": 11.054, "c": 8.946}, "sites": [["Cs", "6c", 0.1476, 0.8524, 0], ["Cs", "6c", 0.4639, 0.5361, 0.3132], ["V", "2b", "1/3", "2/3", 0.7142], ["As", "2b", "1/3", "2/3", 0.9801], ["As", "6c", 0.215, 0.785, 0.6283]]}}, "values": {"formation_energy_eV_per_atom": -0.59, "energy_above_hull_meV_per_atom": 13, "cohesive_energy_eV_per_atom": 2.58, "band_gap_eV": 0.0, "states_at_fermi_level_per_eV_per_atom": 0.65, "unenhanced_sommerfeld_coefficient_mJ_per_K2_per_mol_of_atoms": 1.52, "density_g_per_cm3": 4.24, "volume_Å3_per_atom": 40.83, "magnetic_order": "antiferromagnetic", "kind_of_order_is_decided_in_this_method": false, "net_moment_μB_per_formula_unit": 0.0, "dimensions_of_bonding": 3, "is_polar": true, "nearest_neighbours_Å": {"V–As": 2.35, "Cs–As": 3.56}, "neighbours": {"Cs1": "4 As (2 at 3.56 and 2 at 3.70 Å) [CsAs₄, with angles of 65, 102, 110 and 138°]", "Cs2": "6 As at 3.65 to 4.07 Å, 1 V at 3.91 Å and 2 Cs at 4.05 Å", "V": "4 As (1 at 2.35 and 3 at 2.37 Å) [VAs₄ tetrahedron]", "As1": "1 V at 2.35 Å and 9 Cs (3 at 3.56, 3 at 3.85 and 3 at 4.07 Å)", "As2": "1 V at 2.37 Å and 7 Cs (1 at 3.56, 2 at 3.65 and 4 at 3.70 Å)"}, "lowest_mixture_of_other_formulas": [{"formula": "Cs5V2As4", "space_group": "C2/m", "share_of_atoms": 0.5, "formation_energy_eV_per_atom": -0.647, "structure_is_from": "our own calculations"}, {"formula": "Cs2As", "space_group": "Pnma", "share_of_atoms": 0.364, "formation_energy_eV_per_atom": -0.535, "structure_is_by_analogy": true}, {"formula": "Cs5As4", "space_group": "C2/m", "share_of_atoms": 0.136, "formation_energy_eV_per_atom": -0.624, "structure_is_by_analogy": true}], "energy_above_that_mixture_meV_per_atom": 13}, "notes_on_the_results": {"notes": ["The relaxed crystal is itself among the listed phases, one built by analogy with a form of Cs₆TaAs₄.", "The magnetic order is undecided, since the lowest states are too close to rank with confidence. DFT often gives a metal weak moments that the real one lacks, so this one's may not be real.", "Its Fermi level lies about 0.3 eV below a gap of about 0.5 eV, with 4 holes between them for every 44 atoms."], "on_the_method": {"known_error": "On compounds with a large volume per atom in our tests, it missed measured formation enthalpies by 0.06 eV per atom and volumes by 1.7% on average. Its competing phases and elements may have used any of our builds. Put on one zero, their energies agreed within 0.13 meV per atom in nine of ten, but about one magnetic run in fifty ended in another state."}}, "run_times": {"relaxation_and_ground_state": ["The learned potential PET-OMat, first guess at the structure, which DFT may not use (22 atoms): 11 s on 4 vCPUs (Intel Xeon).", "r²SCAN+rVV10 single point (22 atoms, 12 k-points, spin-polarised): 61 s on 4 vCPUs (Intel Xeon).", "r²SCAN+rVV10 single point, 6 runs (light settings): from 13 s (22 atoms, 4×4×4 k-mesh) to 1.7 min (44 atoms, 32 k-points, spin-polarised) on 16 vCPUs, summing to 5.5 min.", "r²SCAN+rVV10 relaxation, 4 runs (spin-polarised): from 76 s (22 atoms, 150 k-points, 2 steps) to 3.9 min (44 atoms, 108 k-points, 2 steps) on 16 vCPUs (Intel Xeon), summing to 9.0 min.", "r²SCAN+rVV10 single point with band energies (44 atoms, 108 k-points, bands at 60 k-points, spin-polarised): 15 min on 16 vCPUs (Intel Xeon).", "Together these used 8.0 vCPU-hours."]}}